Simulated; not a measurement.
{"formula": "Sr4Nb2O9", "space_group": "P6_3/m", "property": "point defect", "of": {"defect": "interstitial H"}, "method": {"name": "HSE06 supercell at one k-point, with the atoms held where r²SCAN left them after a search in PBEsol, and corrected for its size", "program": "VASP 6.6.1, with our DFT code for the band gap and the permittivities, and pydefect 0.10.1 for the correction", "known_error": "Hydrogen's levels were 0.09 eV from measured ones on average in eight semiconductors, though in wide gaps it came out deep where a shallow state is also seen."}, "notes": ["Charges from +1 to −1 were calculated, in a supercell of 90 atoms whose images lie 10.2 Å apart. There, at one mean-value k-point, away from Γ, VASP relaxed eleven defect structures with PBEsol, and then, with r²SCAN, the best at each charge that the defect held. A relaxation stops, often at its first step in the second functional, once it is predicted to gain under 4 meV more in the first or 8 meV in the second, and that gain is counted. One that runs out of steps may have up to 50 meV left. The size correction (after Kumagai and Oba) uses a static permittivity of 16.5 to 19.6 by axis.", "Only its likeliest places were calculated, so a lower one may have been missed. Only the nearest neighbours are listed, so longer bonds may be left out.", "In such a compound of Nb, HSE06's gap may be too wide as well as too narrow, and the levels' depths err with it.", "The remaining notes are on the crystal's structure and ground state.", "In a wide-gap oxide of Ti, V, Nb, Ta, Mo or W, the gap in r²SCAN is typically 0 to 15% below the measured edge of absorption, by our tests."], "values": {"host_band_gap_eV": 5.42, "stable_charges": [1, -1], "transition_levels": [{"charges": "+1/-1", "above_valence_band_eV": 3.79, "below_conduction_band_eV": 1.62}]}, "structure": {"cell": {"a": 5.883, "c": 15.692}, "sites": [["Sr", "2a", 0, 0, 0.25], ["Sr", "2b", 0, 0, 0], ["Sr", "4f", "1/3", "2/3", 0.1389], ["Nb", "4f", "1/3", "2/3", 0.6542], ["O", "6h", 0.448, 0.0374, 0.25], ["O", "12i", 0.0826, 0.3501, 0.6032]], "relaxed_in": "r²SCAN", "starting_structure": "a calculated one from the Materials Project"}, "ground_state": {"method": "r²SCAN", "program": "our DFT code", "energy_above_hull_meV_per_atom": 0, "magnetic_order": "none"}, "notes_on_the_results": {"notes": ["VASP then ran HSE06 on three of the defect's structures and on the perfect cell, with the atoms held. Those are the states that were stable in r²SCAN or might become so, and the hybrid hasn't tested any other charge. The valence-band top is the perfect cell's highest level, moved by r²SCAN's step from its k-point to the true top, and the gap of 5.4 eV is HSE06's by our DFT code.", "As the Fermi level rises through the gap, the defect's charge goes from +1 to −1. (+1/−1) lies 3.79 eV above the valence-band top and 1.62 eV below the conduction-band bottom. It takes more than one electron at once (negative U), and there the charge 0 lies 0.26 eV higher.", "Counting from the valence-band top, the study from r²SCAN's energies, in the same gap, has (+1/−1) at 3.66 eV.", "At a charge of +1, it has 1 O at 1.02 Å, and 2 O atoms have moved 0.6 to 0.8 Å towards it. At a charge of −1, it has 1 Nb at 1.92 Å and 1 Sr at 2.46 Å.", "The remaining notes are on the crystal's structure and ground state.", "The crystal's relaxation began in space group P-1 with 30 atoms in the primitive cell, and ended within 0.03 Å of the higher symmetry of space group P6_3/m."]}, "run_times": {"this_property": ["Our DFT code, r²SCAN single point, 2 runs (30 atoms): 16 s (24 k-points) and 48 s (112 k-points) on 16 vCPUs (Intel Xeon).", "Our DFT code, HSE06 single point with band energies (30 atoms, 16 k-points, bands at 1 k-point): 4.0 min on 16 vCPUs (Intel Xeon).", "Our DFT code, r²SCAN single point with band energies (30 atoms, 50 k-points, bands at 4 k-points): 13 s on 16 vCPUs (Intel Xeon).", "Our DFT code, r²SCAN DFPT Γ-point phonons, permittivity and Born charges with their ground state (30 atoms, 24 k-points, 32-point k-mesh for the field's response in a reduced basis): 37 min on 16 vCPUs (Intel Xeon).", "pydefect, finite-size charge corrections, 13 runs: 2 to 3 s each on 4 vCPUs (AMD EPYC), summing to 31 s.", "Its runs, timed or not, include those on the perfect crystal, and the semilocal search for the defect's structures."]}}